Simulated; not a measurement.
{"formula": "CuAsO4", "space_group": "C2/m", "property": "one free layer's structure and bands, and the energy to peel it off the crystal", "method": {"name": "r²SCAN+rVV10, with HSE06 for the gap that is marked so", "program": "dft", "known_error": "In our tests its exfoliation energies lay within the wide scatter of measurements for three crystals and 35% under the one measurement for a fourth, the gaps of 11 monolayers were on average a fifth narrower than tunnelling spectra give on a substrate (which itself narrows them), and the ionisation energies of three dichalcogenides were within 0.15 eV of the usual values on a substrate, so that with the narrow gaps their affinities came out 0.4 to 0.6 eV too large, while wide-gap BN's ionisation energy was 1.5 eV too small. Those tests were all without HSE06."}, "notes": ["Energies are for each Å² that the layer has in the crystal.", "Here k is in the reciprocal vectors of the layer's cell.", "The layer's values leave out spin–orbit coupling.", "The shortest contact between the crystal's layers is O–O.", "The layer was relaxed with about 14 Å of vacuum between its images, keeping its symmetry, and wasn't tested for distortions or unstable vibrations. Its cell is converged to about 0.3% by its stress, with any steps made between relaxations in fixed cells.", "The space group and the ground state are the bulk crystal's, as are the sizes of the errors in the later notes, though their warnings about the method hold for the layer too.", "The remaining notes are on the crystal's structure and ground state.", "In our tests on oxides and fluorides of Cu or Ag that is beyond divalent, the gap in r²SCAN+rVV10 was typically 45 to 65% narrower than HSE06's, which may itself be too wide."], "caution": "Some of these results are doubtful; see the notes after them.", "values": {"exfoliation_energy_meV_per_Å2": 25.8, "exfoliation_energy_meV_per_atom": 69, "exfoliation_energy_without_relaxing_the_layer_meV_per_Å2": 31.3, "layer_band_gap_eV": 1.04, "layer_gap_is_direct": false, "layer_least_direct_gap_eV": 1.45, "layer_valence_top_at": "Γ", "layer_conduction_bottom_at": "a point near k = (0.29, 0.5)", "layer_band_gap_hse06_eV": 2.46, "layer_ionisation_energy_eV": 8.42, "layer_electron_affinity_eV": 7.39, "layer_magnetic_order": "none", "layer_thickness_between_outermost_nuclei_Å": 2.27, "layer_strain_when_freed_percent": {"least": -5.4, "greatest": -0.1}, "layer_spacing_in_the_crystal_Å": 3.91, "shortest_contact_between_layers_Å": 2.86}, "structure": {"free_layer": {"layer_group_in_its_standard_setting": "p2/m11", "cell": {"a": 2.71, "b": 5.598, "gamma": 90.0}, "columns": ["element", "x", "y", "height_Å"], "atoms": [["Cu", 0.0, 0.0, 0.0], ["As", 0.5, 0.5, 0.0], ["O", 0.0, 0.5756, -1.137], ["O", 0.5, 0.1812, -0.688], ["O", 0.5, 0.8188, 0.688], ["O", 0.0, 0.4244, 1.137]], "relaxed_in": "r²SCAN+rVV10"}, "bulk_crystal": {"cell": {"a": 9.242, "b": 2.711, "c": 5.917, "beta": 122.2}, "sites": [["Cu", "2a", 0, 0, 0], ["As", "2d", 0, 0.5, 0.5], ["O", "4i", 0.1514, 0, 0.586], ["O", "4i", 0.4394, 0, 0.1384]], "relaxed_in": "r²SCAN+rVV10", "starting_structure": "a calculated one from the Alexandria database"}}, "ground_state": {"method": "r²SCAN+rVV10", "program": "dft", "energy_above_hull_meV_per_atom": 95, "magnetic_order": "none"}, "notes_on_the_results": {"notes": ["Where the edges lie is less sure than the gap, since other valleys may come close.", "In HSE06, by the DFT code, at the same positions and without spin–orbit coupling, the layer's gap is 2.46 eV, indirect by 0.41 eV. The crystal's gap in HSE06 is 2.15 eV.", "The remaining notes are on the crystal's structure and ground state.", "Another structure of this formula, one built by analogy with a form of AuAsO₄, in space group C2/c, lies 16 meV per atom below the crystal."]}, "run_times": {"this_property": ["r²SCAN+rVV10 single point, 10 runs (6 atoms): from 9 s (72 k-points, cell with vacuum) to 23 s (720 k-points) on 4 vCPUs (AMD EPYC), summing to 3.0 min.", "r²SCAN+rVV10 single point (6 atoms, 720 k-points): 9 s on 16 vCPUs (AMD EPYC).", "r²SCAN+rVV10 relaxation in a fixed cell, 7 runs (6 atoms, 72 k-points, cell with vacuum): from 7 s to 10 s (both of those: 5 steps) on 16 vCPUs (AMD EPYC), summing to 65 s.", "r²SCAN+rVV10 single point with band energies, 3 runs (6 atoms, 36 k-points, cell with vacuum): from 10 s (bands at 15 k-points) to 22 s (bands at 91 k-points) on 4 vCPUs (AMD EPYC), summing to 47 s.", "HSE06 single point with band energies, 2 runs (6 atoms): 15 s (240 k-points, bands at 5 k-points) and 23 s (72 k-points, bands at 6 k-points) on 16 vCPUs (AMD EPYC).", "Together these used 45 vCPU-minutes."]}}